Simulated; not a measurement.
{"formula": "Pd2Pt3Al2", "space_group": "C2/m", "property": "Bader charges", "method": {"name": "r²SCAN, with Bader's analysis of the density", "program": "our DFT code", "known_error": "In our tests on over 100 crystals, our DFT code's and VASP's mean charges of an element differed by 0.01 e in the median, and by about 0.3 e at most, in perchlorates, where our DFT code's match a calculation with all the electrons."}, "notes": ["Sites are numbered by element in the order of the structure's list, and are given only where an element's atoms differ by 0.05 e or more.", "A Bader charge is not an oxidation state: in a salt it's usually smaller, and in an alloy it also counts how the atoms share the space.", "Our own script averages the atoms' charges, and gives any maximum of the density on a bond between two like atoms of a non-metal or metalloid to those atoms.", "Electrons between the atoms, as in an electride, count as an atom's unless the density has a maximum there.", "The values leave out spin–orbit coupling."], "values": {"mean_charges_e": {"Pd": -0.67, "Pt": -0.95, "Al": 2.09}, "charges_of_unlike_sites_e": {"Pt1": -1.24, "Pt2": -0.81}, "mean_basin_volumes_Å3": {"Pd": 17.7, "Pt": 19.3, "Al": 5.4}}, "structure": {"cell": {"a": 8.507, "b": 3.913, "c": 6.472, "beta": 104.77}, "sites": [["Pd", "4i", 0.3911, 0, 0.241], ["Pt", "2a", 0, 0, 0], ["Pt", "4i", 0.1319, 0, 0.4318], ["Al", "4i", 0.3118, 0, 0.8185]], "relaxed_in": "r²SCAN", "starting_structure": "a calculated one from the Alexandria database"}, "ground_state": {"method": "r²SCAN", "program": "our DFT code", "energy_above_hull_meV_per_atom": 97, "magnetic_order": "none"}, "run_times": {"this_property": ["Our DFT code, r²SCAN single point with Bader charges (7 atoms, 972 k-points): 17 s on 16 vCPUs (Intel Xeon)."]}}